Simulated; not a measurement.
{"film": "Ru", "face": "Ru(10-11)", "precursor": "RuO4", "co_reactants": ["NH3"], "about": "A calculated cycle of thermal atomic layer deposition (ALD), in growth on one face of the film itself, so it says nothing of nucleation on another material. Its values are calculated, and use a measurement only where they say so. The precursor and the process may never have been tried, and volatility wasn't calculated. * marks an adsorbed species, (g) a gas and (s) a solid. Formulas show which atoms are joined, and no multiple bonds.", "caveat": "In rev-vdW-DF2's tests of this slab with Cl, CO and an adatom, a finer k-mesh than the energies' moved an energy of adsorption by up to 0.02 eV (1.0%), a wider cell (where the site was the same) by 0.008 eV (0.4%), and more held layers by 0.09 eV (4.8%), where the percentages are of those energies' mean size.", "series": ["Thermal ALD on Ru(10-11) with NH3, in which the metal's precursor changes", "Thermal ALD on Ru(10-11) from RuO4, in which the co-reactant changes", "Thermal ALD from RuO4 and NH3, in which the film or its face changes"], "conditions": "RuO4 at 10 Pa for 2 s, then NH3 at 100 Pa for 10 s, each followed by 5 s in vacuum.", "method": {"slab": "The slab was cut from the crystal at rev-vdW-DF2's lattice (a = 2.711, c = 4.276 Å), and is 6.5 Å thick, with its lowest 50% of atoms held. In rev-vdW-DF2 its surface energy is 10% above that of the lowest face that was tried, (0001).", "dft": "Plane-wave PAW DFT in our DFT code. Each adsorbed fragment and each step was calculated alone on a slab about 11 to 14 Å wide. Learned potentials proposed poses and paths, and rev-vdW-DF2 gave the structures and the adsorbates' harmonic vibrations. r²SCAN+rVV10, optB88-vdW and RPBE are single points on those. optB88-vdW is close kin to rev-vdW-DF2, so their agreement shows little. RPBE has no dispersion, and can leave a molecule unbound on those structures, which acts as a false barrier to its landing, so its kinetics means little for bulky precursors.", "network": "The steps were listed by rule: the loss of each ligand, the scissions of small fragments, chosen transfers of H and of ligands, and the ways to volatile products. A step outside that list may be faster. A metal complex or silane that any of our cycles doses is taken only in the pose in which it lands, even where a step makes it on the face. Some have a form that is lower by 0.2 to about 2 eV, so such a step can be far too slow.", "rates": "Harmonic transition-state theory, on the adsorbates' own modes less a saddle's lowest, with those under 50 cm⁻¹ raised to that, and ideal gases with their full entropy. There's no tunnelling, and equivalent paths count once. Diffusion and a molecule's landing in its adsorbed state are assumed to have no barrier. An atom joins or leaves a solid, with no barrier, as a bare adatom. On a flat face a lone one usually lies well above the solid, so the last ligand may leave more easily at a real step or island. A metal atom can also do so with one of the face's O, as at a kink, and in a further run with one halogen. Either can give etching, which may or may not be real. Where DFT's layers of a compound film's own elements, or of Al or Zn, gather into islands, atoms also pass straight between those and the solids, which can speed etching as well as growth, though a step's values are a lone adatom's. Other atoms first have to leave theirs.", "simulation": "Our own mean-field rate equations, with 15 sites a nm² and nothing fitted to measurements, ran from the clean face for up to 100 cycles. Residues can go on building up for thousands, so even a growth that isn't marked as still changing may later fall, or stop. By-products never return, one with a metal, Si or B but no C or H leaves no faster than its vapour pressure in that functional allows (where it isn't also a reactant, and the calculated solids and 100 Pa of O2 can make it up; RPBE's is often many powers of ten above the others', and can give false etching), and the face keeps its structure. In a cycle, residues stay on top and block the face, and a solid that their chemical potentials favour is only noted. The precursor was also run by itself, on the steps that all its cycles on this face share, and once more with its metal's carbides, nitrides, oxides and phosphides free to grow and one atomic layer of the film within reach. Any carbon of its own can also become graphite, with no barrier, in a third such run, and in no other. In those three its own O, and its N except on a nitride, are crowded as its other fragments are. No other solid has a surface of its own, so the model can miss the growth of an oxide that ends a real window. The cycles ended sooner only where they repeated exactly, or were very slow to integrate. Any others are marked as still changing if their deposit varied by over 5% plus 0.005 atoms a nm² in the last 30, unless they swing. A swing's mean can depend on the time steps. Bare foreign adatoms that are under 1e-20 a site name no solid, unless the face also holds islands of them, or bare carbon chains.", "crowding": "A fragment's binding weakens as in DFT's layers of it, or of one with the same two or more atoms other than H, and steeply beyond the densest, which a small cell can make too sharp for a large ligand. Any other, and NH3, is raised by the layer's spreading pressure times its van der Waals footprint, and if it's volatile by at most its binding. Any attraction in DFT's layers is left out, unless single atoms gather into islands. A gas with a calculated vapour pressure counts as volatile above 1e-4 Pa, a sharp switch that can itself start or stop the growth. Only this cycle's own layers lend their curves, so another cycle on this face may crowd the same fragment differently. A molecule that may lie on top of the layer takes almost no room, so one that evaporates slowly can pile up past a layer. A metal complex's saddle is raised as its reactants are, and any other by the mean of its two sides. There are no hydrogen bonds between unlike species, so NH3 and H2O are hindered too much. In 5678 of our rev-vdW-DF2 calculations of a fragment or a saddle in a layer of another, made after this rule was chosen, the mean rise was 0.52 eV, and 0.80 eV by this rule, whose mean error was 0.50 eV (77% of the rises' mean size). 40% of those layers were of O, CO, Cl or F, and 75% on pure metals. A full layer can jam, since a step's products need their whole size in it, which can give a false lack of growth. Growth can be very sensitive to those sizes: making one residue 7% smaller cut one cycle's a hundredfold, and giving fragments that differ only in H their own sizes, in place of one, moved some onsets by over 200 K, in several functionals alike. The model also assumes that H crowds only H, that bare metal atoms crowd only each other, that a co-reactant's own O, N, halogen, Si, B, Al or Zn species crowd only each other (but for O beside a halide or oxide precursor), and that all the rest crowd each other. In DFT's layers those groups do crowd each other. The assumption stands in for a real layer's defects and for reactions on top of it, so the groups' amounts can add up to more than a real face holds. One further run has a single group."}, "checks_against_measurements": ["This model missed our pass mark against published processes (70% of each outcome right, and temperatures within 50 K, better than guessing their median and 75% in order). So did an earlier version, whose cases guided its changes. It ran at its own doses, on flat faces, and is fitted to no case, but wasn't built blind to any. Growth counted, self-limited or not, at any temperature that the paper tried, unless one foreign solid stayed favoured. The figures are rev-vdW-DF2's. Its new cases are too few for a pass. Of 6 processes that grew the metal, it grew it in 3, but all of those are just old cases with one more dose. In 6 that grew an oxide or a nitride, it grew no metal, but nothing else either. For 7 precursors, its temperatures of decomposition were a mean 219 K from the published ones (42% of the absolute temperature; +162 K with its sign), or 120 K (23%; +40 K) if their carbon can become graphite, against 85 K for guessing their median. Many of the published ones are only upper bounds, and one is disputed. On the old cases, which are no test of the changes, it grew the metal in 19 of the 24 that did (RPBE in 4, and rev-vdW-DF2 in 2 if every adsorbate crowds every other), and wrongly in 3 of the 11 that didn't. It was off by 78 K (16%; +58 K) in 18 lowest reported temperatures of growth, against 47 K for guessing, and by 267 K (50%; +255 K) in 8 of decomposition, or 126 K (24%; +37 K) with graphite, against 86 K. Temperatures outside 50 to 650 °C count as those ends, and without graphite 9 of the 15 precursors didn't decompose below 650 °C. Most of the processes that grew the metal burn the ligands of Ru, Rh or Ir, and none confirms the model's growth from a chloride, or of a silicide or an aluminide.", "The model also missed our pass mark on published processes for Co, Cu, Ni, Pt, W and four nitrides, with no silicide or aluminide among them. They were listed beforehand, but the model was then changed after runs on closely related cycles, and a few weren't calculated. In rev-vdW-DF2 it grew the metal in 13 of 15 that did (7 if every adsorbate crowds every other, and 4 in RPBE), though two of those were only a Cu precursor's own decomposition. The count stayed at 13 until more of nitrogen's steps were added, which made it 14, but that came after these results had been seen, so the gain is no test. It grew the metal in just 2 of 12 more that had been set aside as poorer tests. It grew a conducting nitride in 2 of 10 that did, and only from 450 °C. Of 28 that gave an oxide, another nitride or nothing, it wrongly grew the conductor in 11 (4 with that crowding), and nothing in 14. With O₂ or O₃ as the only co-reactant, all 12 processes of Co, Cu, Ni and W really gave oxides, but it gave the metal in 7. It was off by a mean 122 K (23% of the absolute temperature; +89 K with its sign) in 11 lowest reported temperatures of growth, most of all on the nitrides, against 79 K for guessing their median. In 11 temperatures of decomposition, many only bounds and none on Cu or Ni, it was off by 264 K (51%; +264 K), or 135 K (26%; +84 K) with graphite, against 66 K. Those figures count as 650 °C the 2 that didn't grow below that, and the 7 that didn't decompose (1 with graphite).", "Against the tabulated enthalpies of 26 whole reactions of 12 precursors (halides, carbonyls and RuO₄), for each molecule of precursor, the mean absolute error was 1.57 eV (47% of the mean size) in rev-vdW-DF2, 1.59 (47%) in r²SCAN+rVV10, 1.94 (57%) in optB88-vdW and 1.76 (52%) in RPBE. Every one was too far uphill in every method, so the methods' spread doesn't show this error. VASP repeated three of them in all but RPBE, and was a further 0.05 to 0.36 eV uphill (2% to 13% of the error). In rev-vdW-DF2, 93 differences between them of over 0.3 eV (5.1 on average) were 15% off, and 95% had the right sign. So rev-vdW-DF2 missed our pass mark (0.5 eV and 15%). For 3 that burn two precursors' ligands, the mean absolute error was 5.53 eV (8.9% of the mean size) in rev-vdW-DF2, 4.46 (7.1%) in r²SCAN+rVV10, 5.67 (9.1%) in optB88-vdW and 4.88 (7.8%) in RPBE. So rev-vdW-DF2 missed our pass mark (the same).", "Against 15 barriers of small molecules on Ru, Rh, Ir and NiAl, derived from measurements (three are those of functionals that match molecular beams, one of them RPBE), the mean absolute error was 0.41 eV (46% of the mean size) in rev-vdW-DF2, 0.50 (55%) in r²SCAN+rVV10, 0.35 (39%) in optB88-vdW and 0.16 (18%) in RPBE. On average rev-vdW-DF2 put the 7 from the gas 0.56 eV (77%) too low, the 5 splittings on the surface 0.29 eV (31%) too low and the 3 recombinations 0.28 eV (22%) too high. In rev-vdW-DF2, 29 differences between them of over 0.2 eV (0.87 on average) were 58% off, and 86% had the right sign. So rev-vdW-DF2 missed our pass mark (0.2 eV and 25%, with differences under 50% off and 85% right in sign). RPBE met it. Trends between faces are barely tested. No measured case had a halogen, a precursor or a large ligand, or was on Mo or a silicide.", "Against 9 binding energies of H, O and small molecules on Ru, Rh and Ir, derived from measurements, the mean absolute error was 0.33 eV (29% of the mean size) in rev-vdW-DF2, 0.49 (43%) in r²SCAN+rVV10, 0.33 (29%) in optB88-vdW and 0.29 (25%) in RPBE. In rev-vdW-DF2, all of them were too strong. RPBE's error is mostly that of NH₃ and two alkanes, which it binds too weakly or not at all. In rev-vdW-DF2, 7 differences between them of over 0.2 eV (0.61 on average) were 25% off, and 100% had the right sign. So rev-vdW-DF2 missed our pass mark (0.2 eV and 25%, with differences under 50% off and 85% right in sign). Trends between faces are barely tested. No measured case had a halogen, a precursor or a large ligand, or was on Mo or a compound."], "this_network": {"fragments": 25, "steps": {"with a saddle": 39, "with no saddle on their lowest proposed path": 1}, "layers": 8}, "how_steps_are_given": "Each functional's list is the reaction energy and the barrier (electronic, in eV), and log10 of the rate constant per second at 200, 300 and 400 °C. All are for the bare face, and count from reactants that lie apart, so crowding changes them. A rate is the constant times each reactant's coverage, and a landing's is for one site at its dose's pressure. The bonds and the prefactor are rev-vdW-DF2's, and the prefactor goes with the electronic barrier at 300 °C. The lists of fastest steps rank only scissions, chosen transfers and desorption, and not additions or most other reverse steps, which may be faster.", "cycle": {"simulation": "rev-vdW-DF2's at 350 °C", "outcome": "self-limited growth", "its last cycle's balance for each Ru atom, to two figures, without traces but with side reactions, which an endless supply of gas can make huge": "RuO4(g) + 41 NH3(g) → Ru(s) + 59 H2(g) + 21 N2(g) + 0.86 O2(g) + 2.3 H2O(g)", "route": "One closed route along that cycle's net flows, for one unit of Ru. Others run beside it, so its net reaction needn't be the balance.", "net": {"reaction": "RuO4(g) + 8/3 NH3(g) → Ru(s) + 4/3 N2(g) + 4 H2O(g)", "electronic energy, and free energy at 200, 300 and 400 °C with each gas at 1 bar, in eV": {"rev-vdW-DF2": [-4.16, -5.47, -5.72, -5.97], "r²SCAN+rVV10": [-4.53, -5.84, -6.1, -6.35], "optB88-vdW": [-4.03, -5.33, -5.59, -5.84], "RPBE": [-3.83, -5.14, -5.4, -5.65]}, "agreement": "The functionals agree on the sign at 300 °C, where they differ by up to 0.70 eV, or 12% of its mean size.", "by_other_methods": {"about": "Enthalpy at 298 K, partly from measurement. The gases and the solid's free atoms are in each method, in Gaussians, with rev-vdW-DF2's vibrations. The atoms condense by their elements' measured enthalpies of sublimation (CRC Handbook, 2000), and a compound forms from its elements in rev-vdW-DF2. It has no spin–orbit coupling, whose lowering of a heavy atom would put deposition further downhill. No rate or simulation uses it. Against the tabulated enthalpies of 12 reductions of gaseous halides and oxides by H₂, the mean absolute error was 0.46 eV (20% of the mean size) in ωB97M-V, 0.55 (23%) in ωB97M(2) and 0.35 (15%) in CCSD(T). So ωB97M-V missed our pass mark (0.5 eV and 15%). On the 26 reactions by which the slabs' methods were checked, the mean absolute error was 0.72 eV (21% of the mean size) in ωB97M-V, 0.85 (25%) in ωB97M(2) and 0.32 (9.4%) in CCSD(T). On the 3 that burn ligands, the mean absolute error was 1.68 eV (2.7% of the mean size) in ωB97M-V, 1.68 (2.7%) in ωB97M(2) and 0.32 (2.1%) in CCSD(T) (on the 1 that gave a value). No scored case had Rh or Ir.", "enthalpy_at_25_°C_eV": {"CCSD(T)": -6.69, "ωB97M-V": -8.18, "ωB97M(2)": -5.94}}}, "doses": [{"dose": "RuO4", "sum": "RuO4(g) → RuO4*", "steps": [{"step": "RuO4(g) → RuO4*", "rev-vdW-DF2": [-6.2, 0.0, 3.8, 3.8, 3.7], "r²SCAN+rVV10": [-7.02, 0.0, 3.8, 3.8, 3.7], "optB88-vdW": [-6.2, 0.0, 3.8, 3.8, 3.7], "RPBE": [-4.37, 0.0, 3.8, 3.8, 3.7]}]}, {"dose": "NH3", "sum": "RuO4* + 8/3 NH3(g) → Ru(s) + 4/3 N2(g) + 4 H2O(g)", "steps": [{"step": "RuO4* → RuO3* + O*, with no saddle by assumption", "note": "Many starts of RuO4* fell apart as they relaxed on the learned potential PET-MAD, so the simulation lets it split and rejoin with no saddle, beside any path that has one. DFT didn't test that.", "reaction_energy_eV": {"rev-vdW-DF2": -0.55, "r²SCAN+rVV10": -0.62, "optB88-vdW": -0.46, "RPBE": -0.39}}, {"step": "RuO3* → RuO2* + O*", "rev-vdW-DF2": [-1.32, 0.12, 12.0, 12.2, 12.3], "r²SCAN+rVV10": [-1.35, 0.21, 10.9, 11.4, 11.6], "optB88-vdW": [-1.31, 0.1, 12.2, 12.4, 12.5], "RPBE": [-1.36, 0.0, 13.0, 13.1, 13.1], "bonds_at_the_saddle": "Ru–O 2.28 Å", "log10_prefactor": 13.2}, {"step": "RuO2* → RuO* + O*", "rev-vdW-DF2": [-0.11, 0.71, 6.1, 7.4, 8.4], "r²SCAN+rVV10": [-0.12, 0.82, 4.9, 6.4, 7.5], "optB88-vdW": [-0.1, 0.69, 6.2, 7.5, 8.4], "RPBE": [-0.18, 0.41, 9.3, 10.0, 10.6], "bonds_at_the_saddle": "Ru–O 2.32 Å", "log10_prefactor": 13.6}, {"step": "NH3(g) → NH3*", "times": "8/3", "rev-vdW-DF2": [-1.22, 0.0, 5.3, 5.2, 5.2], "r²SCAN+rVV10": [-1.32, 0.0, 5.3, 5.2, 5.2], "optB88-vdW": [-1.22, 0.0, 5.3, 5.2, 5.2], "RPBE": [-0.73, 0.0, 5.3, 5.2, 5.2]}, {"step": "RuO* → Ru(s) + O*, as at a kink, with no saddle by assumption", "reaction_energy_eV": {"rev-vdW-DF2": -1.1, "r²SCAN+rVV10": -1.09, "optB88-vdW": -1.05, "RPBE": -0.99}}, {"step": "NH3* + O* → NH2* + OH*", "times": "8/3", "rev-vdW-DF2": [0.13, 0.96, 2.7, 4.3, 5.4], "r²SCAN+rVV10": [0.05, 0.97, 2.6, 4.2, 5.3], "optB88-vdW": [0.14, 0.94, 3.0, 4.5, 5.6], "RPBE": [0.33, 1.02, 2.2, 3.8, 5.0], "bonds_at_the_saddle": "N–H 1.50 Å, H–O 1.08 Å", "log10_prefactor": 12.7}, {"step": "NH2* + O* → NH* + OH*", "times": "8/3", "rev-vdW-DF2": [-0.05, 0.93, 4.2, 5.7, 6.7], "r²SCAN+rVV10": [-0.13, 0.96, 3.9, 5.4, 6.5], "optB88-vdW": [0.02, 0.93, 4.2, 5.7, 6.7], "RPBE": [0.14, 0.99, 3.6, 5.2, 6.3], "bonds_at_the_saddle": "N–H 1.39 Å, H–O 1.13 Å", "log10_prefactor": 13.9}, {"step": "NH* + O* → OH* + N*", "times": "8/3", "rev-vdW-DF2": [0.56, 1.43, -1.0, 1.4, 3.1], "r²SCAN+rVV10": [0.51, 1.49, -1.7, 0.9, 2.7], "optB88-vdW": [0.58, 1.43, -1.0, 1.4, 3.2], "RPBE": [0.58, 1.44, -1.1, 1.3, 3.1], "bonds_at_the_saddle": "N–H 1.25 Å, H–O 1.31 Å", "log10_prefactor": 14.0}, {"step": "2 OH* → H2O* + O*", "times": "4", "rev-vdW-DF2": [0.23, 0.61, 6.4, 7.5, 8.3], "r²SCAN+rVV10": [0.36, 0.72, 5.2, 6.5, 7.4], "optB88-vdW": [0.21, 0.56, 6.9, 7.9, 8.6], "RPBE": [-0.07, 0.46, 8.0, 8.8, 9.4], "bonds_at_the_saddle": "O–H 1.05 Å, H–O 1.48 Å", "log10_prefactor": 12.8}, {"step": "H2O* → H2O(g)", "times": "4", "rev-vdW-DF2": [0.65, 0.65, 8.6, 9.6, 10.3], "r²SCAN+rVV10": [0.78, 0.78, 7.3, 8.5, 9.4], "optB88-vdW": [0.66, 0.66, 8.5, 9.6, 10.2], "RPBE": [0.26, 0.26, 12.8, 13.1, 13.1], "log10_prefactor": 15.4}, {"step": "2 N* → N2*", "times": "4/3", "rev-vdW-DF2": [1.42, 2.28, -11.5, -7.3, -4.3], "r²SCAN+rVV10": [1.56, 2.46, -13.4, -8.9, -5.7], "optB88-vdW": [1.35, 2.19, -10.6, -6.5, -3.7], "RPBE": [1.31, 2.17, -10.4, -6.3, -3.5], "bonds_at_the_saddle": "N–N 1.83 Å", "log10_prefactor": 12.8}, {"step": "N2* → N2(g)", "times": "4/3", "rev-vdW-DF2": [0.94, 0.94, 6.9, 8.6, 9.7], "r²SCAN+rVV10": [1.06, 1.06, 5.6, 7.5, 8.8], "optB88-vdW": [0.83, 0.83, 8.1, 9.5, 10.5], "RPBE": [0.08, 0.08, 13.0, 13.1, 13.1], "log10_prefactor": 16.8}]}]}, "competing_reactions": {"fastest_steps_of_each_reactant_and_ligand": {"RuO4*": [{"step": "RuO4* → RuO3* + O*, with no saddle by assumption", "values": "as above"}, {"step": "RuO4* → RuO3* + O*", "rev-vdW-DF2": [-0.55, 0.12, 11.3, 11.5, 11.7], "r²SCAN+rVV10": [-0.62, 0.16, 10.8, 11.1, 11.3], "optB88-vdW": [-0.46, 0.14, 11.1, 11.3, 11.5], "RPBE": [-0.39, 0.06, 11.9, 12.0, 12.1], "bonds_at_the_saddle": "Ru–O 2.86 Å", "log10_prefactor": 12.6}, {"step": "RuO4* → RuO4(g)", "rev-vdW-DF2": [6.2, 6.2, -48.8, -37.4, -29.4], "r²SCAN+rVV10": [7.02, 7.02, -57.5, -44.6, -35.5], "optB88-vdW": [6.2, 6.2, -48.7, -37.4, -29.4], "RPBE": [4.37, 4.37, -29.3, -21.3, -15.7], "log10_prefactor": 17.1}], "NH3*": [{"step": "NH3* → NH2* + H*", "rev-vdW-DF2": [-0.46, 0.87, 4.3, 5.6, 6.5], "r²SCAN+rVV10": [-0.56, 0.86, 4.4, 5.7, 6.6], "optB88-vdW": [-0.41, 0.93, 3.6, 5.0, 6.1], "RPBE": [-0.27, 1.05, 2.3, 4.0, 5.2], "bonds_at_the_saddle": "N–H 1.40 Å", "log10_prefactor": 13.3}, {"step": "NH3* → NH3(g)", "rev-vdW-DF2": [1.22, 1.22, 3.1, 5.1, 6.5], "r²SCAN+rVV10": [1.32, 1.32, 2.0, 4.2, 5.7], "optB88-vdW": [1.22, 1.22, 3.1, 5.1, 6.5], "RPBE": [0.73, 0.73, 8.3, 9.4, 10.2], "log10_prefactor": 15.8}, {"step": "NH3* + O* → NH2* + OH*", "values": "as above"}]}, "the_precursor_alone": {"about": "One dose and purge of the precursor on the clean face at 400 °C, in rev-vdW-DF2's simulation.", "gases_given_off_less_taken_up_per_nm2": {"RuO4(g)": -5.4, "O2(g)": 3.4, "RuO3(g)": 0.018}, "left_on_each_nm2": {"RuO4*": 3.1, "O*": 2.3}, "one_of_its_routes": "RuO4(g) → RuO4*", "steps": [{"step": "RuO4(g) → RuO4*", "values": "as above"}]}, "by_thermodynamics": {"about": "Each reactant's most favourable overall reaction by itself or with the film, whatever its rate, among the calculated solids and this network's gases, by rev-vdW-DF2's free energy at 300 °C.", "RuO4": {"reaction": "Ru(s) + RuO4(g) → 2 RuO2(s)", "electronic energy, and free energy at 200, 300 and 400 °C with each gas at 1 bar, in eV": {"rev-vdW-DF2": [-3.74, -2.61, -2.39, -2.17], "r²SCAN+rVV10": [-4.71, -3.58, -3.36, -3.14], "optB88-vdW": [-4.13, -3.0, -2.77, -2.55], "RPBE": [-1.54, -0.41, -0.18, 0.04]}, "agreement": "The functionals agree on the sign at 300 °C, where they differ by up to 3.18 eV, or 146% of its mean size."}, "NH3": {"reaction": "NH3(g) → 3/2 H2(g) + 1/2 N2(g)", "electronic energy, and free energy at 200, 300 and 400 °C with each gas at 1 bar, in eV": {"rev-vdW-DF2": [0.84, -0.01, -0.12, -0.24], "r²SCAN+rVV10": [0.99, 0.14, 0.03, -0.09], "optB88-vdW": [0.77, -0.08, -0.19, -0.31], "RPBE": [0.8, -0.05, -0.16, -0.28]}, "agreement": "The functionals disagree on the sign at 300 °C, where they differ by up to 0.22 eV, or 176% of its mean size."}}, "decomposition_in_the_gas": {"method": "Single points in Gaussian bases in our DFT code, on PBE0-D3(BJ) structures, for the single steps that a search with the learned potential OrbMol-v2 found likeliest. Saddles have transition-state theory's rates, and bonds that break without one a ceiling, from rejoining at every collision. The rates are for 10 Pa of the vapour in 100 Pa of N2, and are forward ones alone, so less is lost where the products rejoin. Surfaces, chains and routes of several steps aren't counted, and can be far faster. Against 5 measured rates of silanes' and aluminium alkyls' eliminations at high pressure, the rates were off by a mean factor of 18.1 in ωB97M-V, 19.8 in PBE0-D3(BJ) and 86.0 in r²SCAN-D4. As free-energy barriers, in ωB97M-V, 8 differences between them of over 0.2 eV (0.68 on average) were 29% off, and 100% had the right sign. So ωB97M-V missed our pass mark (tenfold, with differences under 50% off and 85% right in sign). No transition metal's rate was checked, nor the slowing at low pressure. These rates aren't in the simulation.", "RuO4": {"fastest_at_400_°C": "RuO4 → RuO3 + O", "doubts": ["Some of these results are doubtful; see the notes after them."], "log10 of a ceiling on the calculated channels' forward rate per second at 200, 300 and 400 °C": {"ωB97M-V": [-20.2, -14.3, -10.3], "PBE0-D3(BJ)": [-25.2, -18.4, -13.7], "r²SCAN-D4": [-33.4, -25.1, -19.3], "ωB97M(2)": [-27.5, -20.3, -15.3], "CCSD(T)": [-25.0, -18.2, -13.6]}, "notes_on_the_results": {"doubts": ["The total lacks RuO4 → RuO2 + O2, which has no rate but may be faster."]}}, "NH3": {"fastest_at_400_°C": "NH3 → NH2 + H", "log10 of a ceiling on the calculated channels' forward rate per second at 200, 300 and 400 °C": {"ωB97M-V": [-38.2, -29.6, -23.6], "PBE0-D3(BJ)": [-36.8, -28.6, -22.7], "r²SCAN-D4": [-36.3, -28.1, -22.3], "ωB97M(2)": [-38.4, -29.8, -23.8], "CCSD(T)": [-37.9, -29.4, -23.5]}}}}, "simulated_growth": {"about": "Simulated every 25 °C. Growth is the metal's atoms a nm² in the last cycle, and counts from 0.15. It's unlimited, as in chemical vapour deposition, if it's over 30 or if a dose of the precursor by itself still deposits over a quarter as much after 200 to 1,900 s of it, on the shared steps, which lack any traps or routes that this cycle's add. That deposit may then still be changing, by tenfold or more. What one reactant deposits otherwise is named at about that share, and etching is a net loss of the metal. Such rates assume an endless supply of gas. Self-limited growth needn't be saturated, since the cycle may clear the residues that stop a reactant by itself. A window is where growth is self-limited, the metal's share of the deposit is within 9 at.% of the film's, the precursor doesn't go on depositing with its residues, and no foreign solid is named. One is named only if it's favoured at the end of every dose (in unlimited growth, of the precursor's), among the elements and the incomplete set of compounds, nearly all binary, that were calculated. The face also has to hold over one atom a nm² of each of its foreign elements, even if only in whole ligands, so a solid may be favoured within a window too. Of several, the one that gains most for each of its atoms is named, though another may be more stable. All four functionals put every checked deposition from a halide, a carbonyl or RuO4 too far uphill, by about half of its enthalpy's mean size, so a lack of growth, or etching, may be false even where they agree.", "doubt": "RuO3 leaves as fast as its vapour pressure in the model allows at 425 to 650 °C in rev-vdW-DF2; 625 to 650 °C in r²SCAN+rVV10; 450 to 650 °C in optB88-vdW. That rate is an upper bound, and the pressure can be several powers of ten off, so any etching, onset or end of growth there is unsure. Up to 400 °C the film is etched as RuO3 in only some functionals (300 to 400 °C in RPBE), so that may be their error. At 300 °C that gas's vapour pressure is about 1e-9 Pa in rev-vdW-DF2, 1e-15 Pa in r²SCAN+rVV10, 1e-10 Pa in optB88-vdW and 1e3 Pa in RPBE. In rev-vdW-DF2 at 50 to 275 °C the cycles leave over 1.5 units of adsorbed oxide on each nm². It's crowded by its footprint, a rough rule on which the growth can depend strongly. Whether rev-vdW-DF2 has a window rests on which adsorbates are assumed to crowd each other.", "rev-vdW-DF2": {"outcomes": {"50 °C": "no growth of Ru", "75 °C": "no growth of Ru, with solid RuO2 favoured", "100 to 125 °C": "no growth of Ru", "150 to 275 °C": "no growth of Ru, with solid RuO2 favoured", "300 to 375 °C": "self-limited growth", "400 to 425 °C": "self-limited growth; the precursor by itself deposits more if its residues can form RuO2", "450 to 650 °C": "unlimited growth, with solid RuO2 favoured; the precursor by itself deposits more if its residues can form RuO2"}, "°C": [100, 150, 200, 250, 300, 350, 400], "Ru from the precursor alone": [0, 0, 0, 0, 0, 0.014, 0.24], "the same if its residues can form solids": [0, 0, 0, 0, 0, 0.007, 3.0], "at_275_°C_where_the_cycles_give_no_growth": {"left_on_each_nm2": {"N*": 8.4, "RuO4*": 4.2}, "most_limiting_step": "OH* + H* → H2O*, in the dose and purge of NH3. Its barrier on the bare face is 1.45 eV. Made ten times faster both ways, it raises the growth a few cycles later from 0.0013 to 0.0041, the most of 16 tried that pile up no residue. Over the last 20 of 200 more cycles the mean growth is 0.0041 with that haste, and 0.0013 without."}}, "r²SCAN+rVV10": {"outcomes": {"50 °C": "no growth of Ru", "75 to 125 °C": "no growth of Ru, with solid RuO2 favoured", "150 to 225 °C": "no growth of Ru", "250 to 375 °C": "no growth of Ru, with solid RuO2 favoured", "400 to 450 °C": "self-limited growth", "475 to 500 °C": "self-limited growth; the precursor by itself deposits more if its residues can form RuO2", "525 to 650 °C": "unlimited growth, with solid RuO2 favoured; the precursor by itself deposits more if its residues can form RuO2"}, "°C": [100, 150, 200, 250, 300, 350, 400], "Ru from the precursor alone": [0, 0, 0, 0, 0, 0, 0.034], "the same if its residues can form solids": [0, 0, 0, 0, 0, 0, 0.056], "at_375_°C_where_the_cycles_give_no_growth": {"left_on_each_nm2": {"N*": 7.4, "RuO4*": 4.0, "O*": 0.14}, "most_limiting_step": "2 OH* → H2O* + O*, in the dose and purge of NH3. Its barrier on the bare face is 0.72 eV. Made ten times faster both ways, it raises the growth a few cycles later from 0.13 to 4.4, the most of 18 tried that pile up no residue. Over the last 20 of 200 more cycles the mean growth is 4.4 with that haste, and 0.13 without."}}, "optB88-vdW": {"outcomes": {"50 to 100 °C": "no growth of Ru, with solid RuO2 favoured", "125 °C": "no growth of Ru", "150 to 250 °C": "no growth of Ru, with solid RuO2 favoured", "275 to 400 °C": "self-limited growth", "425 to 450 °C": "self-limited growth; the precursor by itself deposits more if its residues can form RuO2", "475 to 650 °C": "unlimited growth, with solid RuO2 favoured; the precursor by itself deposits more if its residues can form RuO2"}, "°C": [100, 150, 200, 250, 300, 350, 400], "Ru from the precursor alone": [0, 0, 0, 0, 0, 0.0076, 0.13], "the same if its residues can form solids": [0, 0, 0, 0, 0, 0.012, 0.34], "at_250_°C_where_the_cycles_give_no_growth": {"left_on_each_nm2": {"N*": 8.4, "RuO4*": 4.3}, "most_limiting_step": "RuO2* → RuO* + O*, in the dose and purge of NH3. Its barrier on the bare face is 0.69 eV. Made ten times faster both ways, it raises the growth a few cycles later from 6.4e-05 to 0.00023, the most of 15 tried that pile up no residue. Over the last 20 of 200 more cycles the mean growth is 0.00018 with that haste, and 6.4e-05 without."}}, "RPBE": {"outcomes": {"50 to 75 °C": "no growth of Ru, with solid RuO2 favoured", "100 to 275 °C": "no growth of Ru", "300 to 475 °C": "etching", "500 to 600 °C": "the equations couldn't be integrated", "625 to 650 °C": "etching"}, "°C": [100, 150, 200, 250, 300, 350, 400], "Ru from the precursor alone": [0, 0, -0.015, -0.038, -0.25, -4.7, -47], "at_275_°C_where_the_cycles_give_no_growth": {"left_on_each_nm2": {"O*": 8.1, "N*": 5.4, "RuO4*": 0.18}}}, "rev-vdW-DF2, if every adsorbate crowds every other": {"50 to 350 °C": "no growth of Ru, with solid RuO2 favoured", "375 °C": "unlimited growth, with solid RuO2 favoured", "400 to 650 °C": "unlimited growth, with solid RuO2 favoured; the precursor by itself deposits more if its residues can form RuO2"}}, "one_simulated_cycle": {"about": "Cycle 4 of rev-vdW-DF2's simulation at 350 °C, on each nm². Only the largest amounts are given.", "doses": [{"dose": "RuO4", "gases_given_off_less_taken_up": {"RuO4(g)": -2.8, "O2(g)": 2.4, "N2(g)": 0.31}, "left_after_its_purge": {"N*": 5.6, "O*": 3.5, "RuO4*": 2.8}}, {"dose": "NH3", "gases_given_off_less_taken_up": {"H2(g)": 170, "NH3(g)": -120, "N2(g)": 57, "H2O(g)": 6.4}, "left_after_its_purge": {"O*": 8.2, "N*": 6.2}}]}, "simulated_window_up_to_400_°C": {"rev-vdW-DF2": "300 to 375 °C", "r²SCAN+rVV10": "400 °C", "optB88-vdW": "275 to 400 °C", "RPBE": "none", "agreement": "The functionals disagree on whether there is one.", "rev-vdW-DF2, if every adsorbate crowds every other": "none", "caveat": "Within rev-vdW-DF2's window, a long dose of the precursor by itself favours solid RuO2. It might go on decomposing on that solid, which the model can't show, so a real window may end far lower.", "solids_within_a_cycle": "At 350 °C rev-vdW-DF2 favours solid RuO2 after RuO4, by 0.36 eV an atom. The model keeps such atoms on top, for another dose to remove, so a real film may be less pure, or that solid.", "self-limited growth, without the window's other conditions": {"rev-vdW-DF2": "300 to 400 °C", "r²SCAN+rVV10": "400 °C", "optB88-vdW": "275 to 400 °C", "RPBE": "none"}}}